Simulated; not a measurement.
{"formula": "AlRhF6", "space_group": "R-3", "property": "Seebeck coefficient against doping and temperature", "of": {"carriers": "electrons"}, "method": {"name": "Boltzmann equation at a constant relaxation time, on r²SCAN's bands with spin–orbit coupling", "program": "The DFT code and BoltzTraP2 26.3.1", "known_error": "In our only tests with gaps over 1 eV in r²SCAN, on three oxides and TiCoSb, whose gaps reach 2.2 eV, it fell short of all 14 measured coefficients, typically by a third."}, "notes": ["BoltzTraP2 interpolated the bands from 74 k-points that symmetry leaves distinct, and misses further points near the edges by about 1 meV.", "Each mass is that of one parabolic band with as many electrons and the same conductivity or Seebeck coefficient.", "The values without an axis are for grains of all orientations side by side.", "While one sign of carrier conducts, the coefficient depends on how the relaxation time changes with energy, and not on its length. The second set of values has scattering in proportion to the density of states, which in doped crystals missed measurements by more, nearly always falling short, and sometimes had the wrong sign.", "Doping only moves the Fermi level in the static crystal's bands, which is crude at 10²¹ per cm³. Phonon drag and polarons are left out, and whether the crystal can be so doped or so heated isn't calculated.", "The remaining notes are on the crystal's structure and ground state.", "In our tests on compounds of Rh, Ir, Pd, Pt or Au with oxygen or a halogen, the gap in r²SCAN was typically 30 to 50% narrower than HSE06's, which may itself be too wide."], "caution": "Some of these results are doubtful; see the notes after them.", "structure": {"cell": {"a": 4.847, "c": 13.091}, "sites": [["Al", "3a", 0, 0, 0], ["Rh", "3b", 0, 0, 0.5], ["F", "18f", 0.0182, 0.3725, 0.7459]], "relaxed_in": "r²SCAN", "starting_structure": "a calculated one from the Alexandria database"}, "values": {"net_doping_per_cm3": [1e+18, 1e+19, 1e+20, 1e+21], "seebeck_coefficient_microvolt_per_K": {"300 K": [-793, -594, -396, -202], "600 K": [-850, -651, -453, -254], "900 K": [-875, -676, -478, -278]}, "seebeck_coefficient_with_scattering_by_density_of_states_microvolt_per_K": {"300 K": [-742, -544, -346, -156], "600 K": [-818, -619, -421, -224], "900 K": [-852, -654, -455, -257]}, "seebeck_coefficient_by_axis_microvolt_per_K": {"a": {"300 K": [-800, -601, -404, -210], "600 K": [-852, -654, -455, -256], "900 K": [-873, -674, -476, -276]}, "c": {"300 K": [-786, -588, -390, -195], "600 K": [-848, -649, -451, -253], "900 K": [-876, -678, -480, -281]}}, "conductivity_over_relaxation_time_1e18_per_ohm_m_s": {"300 K": [0.0046, 0.046, 0.45, 4.3], "600 K": [0.003, 0.03, 0.29, 2.8], "900 K": [0.0021, 0.021, 0.21, 2.0]}, "conductivity_over_relaxation_time_by_axis_1e18_per_ohm_m_s": {"a": {"300 K": [0.0032, 0.032, 0.32, 3.0], "600 K": [0.0022, 0.022, 0.22, 2.1], "900 K": [0.0015, 0.015, 0.15, 1.5]}, "c": {"300 K": [0.0073, 0.073, 0.72, 6.7], "600 K": [0.0045, 0.045, 0.45, 4.3], "900 K": [0.0032, 0.032, 0.32, 3.0]}}, "fermi_level_above_the_conduction_band_bottom_eV": {"300 K": [-0.18, -0.12, -0.06, 0.0], "600 K": [-0.42, -0.3, -0.18, -0.06], "900 K": [-0.68, -0.5, -0.32, -0.14]}, "conductivity_mass_in_electron_masses": {"300 K": [6.2, 6.2, 6.2, 6.6], "600 K": [9.5, 9.5, 9.6, 10], "900 K": [14, 14, 14, 14]}, "seebeck_mass_in_electron_masses": {"300 K": [10, 10, 10, 9.8], "600 K": [7.9, 7.9, 7.9, 7.6], "900 K": [6.4, 6.4, 6.4, 6.1]}, "highest_power_factor_over_relaxation_time_1e10_W_per_m_K2_s": {"300 K": 17, "600 K": 18, "900 K": 15}, "doping_at_that_power_factor_per_cm3": {"300 K": 1e+21, "600 K": 1e+21, "900 K": 1e+21}, "seebeck_coefficient_at_that_power_factor_microvolt_per_K": {"300 K": -202, "600 K": -254, "900 K": -278}, "gap_of_these_bands_eV": 2.46}, "ground_state": {"method": "r²SCAN", "program": "dft", "energy_above_hull_meV_per_atom": 40, "magnetic_order": "none"}, "notes_on_the_results": {"notes": ["The electrons are so heavy that they may hop rather than move in bands, which the calculation assumes.", "The bands have a gap of 2.46 eV, against a gap of 2.49 eV without spin–orbit coupling.", "Within 0.3 eV of their bottom, the conduction bands have minima at the zone-boundary point k = (0, 0.5, 1) (3 valleys) and at the zone-boundary point k = (0, 0, 1.5) (one valley, 0.18 eV higher). Here k is in the reciprocal axes of the conventional cell. Valleys with a barrier of under 15 meV between them count as one.", "The highest power factor is sought among the dopings of 10¹⁷ to 10²¹ per cm³ that give the coefficient the carriers' own sign, and leave the Fermi level within 0.5 eV of the gap. At 300, 600 and 900 K it is still rising at one of those limits."]}, "run_times": {"this_property": ["r²SCAN+SOC single point with band energies, 2 runs (8 atoms, 100 k-points): 4 s (bands at 74 k-points) and 4 s (bands at 28 k-points) on 16 vCPUs (AMD EPYC).", "BoltzTraP2, band interpolation and Boltzmann transport (8 atoms, 5 bands, 74 irreducible k-points): 6 s on 4 vCPUs (AMD EPYC).", "BoltzTraP2, band interpolation and search for valleys (8 atoms, 5 bands, 74 irreducible k-points): 3 s on 4 vCPUs (AMD EPYC).", "Together these used 2.7 vCPU-minutes."]}}